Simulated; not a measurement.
{"formula": "Ba6Zn6ZrS14", "space_group": "I4/mcm", "property": "refractive index and optical absorption", "method": {"name": "r²SCAN+rVV10 by independent particles, moved to HSE06's gap, without excitons, local fields, phonons or spin–orbit coupling", "program": "dft", "known_error": "In our tests on 54 crystals with direct gaps over 1.2 eV, it missed the refractive index measured below the gap by 3% on average, while Abbe numbers were about a quarter too high, and absorption near the edge was often only half the measured."}, "notes": ["The onsets share the error of HSE06's gap. In our tests on 150 semiconductors to which it gave 1 to 4 eV, HSE06 missed the measured gap by 0.3 eV on average, and was up to about 1 eV too narrow in ionic ones.", "The remaining notes are on the crystal's structure and ground state.", "The gap in r²SCAN+rVV10 is typically 20 to 30% too narrow, by our tests."], "caution": "Some of these results are doubtful; see the notes after them.", "structure": {"cell": {"a": 16.287, "c": 9.848}, "sites": [["Ba", "8h", 0.2288, 0.7288, 0], ["Ba", "16j", 0.1983, 0, 0.25], ["Zn", "8h", 0.3825, 0.8825, 0], ["Zn", "16l", 0.0891, 0.5891, 0.15], ["Zr", "4c", 0, 0, 0], ["S", "4a", 0, 0, 0.25], ["S", "4b", 0, 0.5, 0.25], ["S", "16k", 0.0157, 0.6729, 0], ["S", "16k", 0.1122, 0.1135, 0], ["S", "16l", 0.1682, 0.6682, 0.2919]], "relaxed_in": "r²SCAN+rVV10", "starting_structure": "a calculated one from the Materials Project"}, "values": {"refractive_index_at_long_wavelengths": 2.33, "electronic_permittivity": 5.45, "refractive_index_at_589_nm": 2.46, "refractive_index_at_589_nm_by_polarisation": {"across c": 2.44, "along c": 2.52}, "birefringence_at_long_wavelengths": 0.06, "birefringence_at_589_nm": 0.078, "abbe_number": null, "onset_of_direct_absorption_at_1_per_μm_eV": 2.81, "onset_above_band_gap_eV": 0.15, "onset_of_direct_absorption_at_10_per_μm_eV": 3.54, "direct_absorption_at_589_nm_per_μm": 0, "efficiency_of_an_ideal_solar_cell_0.5_μm_thick_by_direct_absorption_percent": 7.0}, "ground_state": {"method": "r²SCAN+rVV10", "program": "dft", "energy_above_hull_meV_per_atom": 0, "magnetic_order": "none"}, "notes_on_the_results": {"notes": ["Every transition is moved up by 0.60 eV, which makes the least direct gap 2.66 eV, as in HSE06. That is also its band gap.", "The transition across r²SCAN+rVV10's least direct gap, at Γ, is weak: its Kane energy 2|p|²/m is 0.12 eV, as a mean over polarisations (0.00 across c and 0.35 along c). Several states lie at each end, and the Kane energy is summed over those at one end. The first transition at that point whose mean Kane energy is 1 eV or more lies 0.66 eV higher.", "Some polarisation reaches 1 per μm at 2.68 eV, and at 2.96 eV all of them do, a spread of 0.29 eV. By axis, it is first reached at 2.96 eV across c and 2.68 eV along c.", "Up to 10 eV, the mean ε₂, smoothed, has peaks of 3.4 at 3.9 eV and 9.9 at 6.8 eV.", "The mean index rises by 0.1234 from 656 to 486 nm, for an Abbe number of 11.9, which doesn't count, since the crystal absorbs at or near those wavelengths.", "Sunlight (AM1.5G) offers 4.4 mA/cm² above the band gap of 2.66 eV, of which a film 500 nm thick on a mirror, with no reflection at its front, absorbs 3.2. With only the radiative loss of a perfect absorber with that gap, a film's efficiency would be 7.0%.", "Spin–orbit coupling, which is left out, narrows the band gap by 0.05 eV, and may move the onsets by as much."]}, "run_times": {"this_property": ["HSE06 single point with band energies (54 atoms, 3 k-points, bands at 1 k-point): 4.8 min on 32 vCPUs (AMD EPYC).", "r²SCAN+rVV10 single point with independent-particle optics, 2 runs (54 atoms, 3×3×3 k-mesh): 81 s (1 k-point for the optics, 161 empty bands) and 36 min (308 empty bands) on 16 vCPUs.", "Together these used 13 vCPU-hours."]}}